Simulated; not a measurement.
{"formula": "Mn3Co", "space_group": "Immm", "property": "Bader charges", "method": {"name": "r²SCAN, with Bader's analysis of the density", "program": "our DFT code", "known_error": "In our tests on over 100 crystals, our DFT code's and VASP's mean charges of an element differed by 0.01 e in the median, and by about 0.3 e at most, in perchlorates, where our DFT code's match a calculation with all the electrons."}, "notes": ["Sites are numbered by element in the order of the structure's list, and are given only where an element's atoms differ by 0.05 e or more.", "A Bader charge is not an oxidation state: in a salt it's usually smaller, and in an alloy it also counts how the atoms share the space.", "Our own script averages the atoms' charges, and gives any maximum of the density on a bond between two like atoms of a non-metal or metalloid to those atoms.", "Electrons between the atoms, as in an electride, count as an atom's unless the density has a maximum there.", "The remaining notes are on the crystal's structure and ground state.", "r²SCAN puts the magnetic metals Cr, Fe and Co too low in energy beside many of their compounds, so one that has been made can seem unstable, most of all where that element is among its competing phases.", "r²SCAN can give a metal moments that are too large, or that the real one lacks, and can choose the wrong order.", "r²SCAN's large moments on Mn made several metals' volumes over 5% too large in our tests."], "values": {"mean_charges_e": {"Mn": 0.19, "Co": -0.57}, "charges_of_unlike_sites_e": {"Mn1": 0.27, "Mn2": 0.15}, "mean_basin_volumes_Å3": {"Mn": 12.6, "Co": 14.0}}, "structure": {"cell": {"a": 3.101, "b": 4.113, "c": 8.11}, "sites": [["Mn", "2a", 0, 0, 0], ["Mn", "4j", 0.5, 0, 0.2534], ["Co", "2c", 0.5, 0.5, 0]], "relaxed_in": "r²SCAN", "starting_structure": "a calculated one from the Alexandria database"}, "ground_state": {"method": "r²SCAN", "program": "our DFT code", "energy_above_hull_meV_per_atom": 46, "magnetic_order": "antiferromagnetic"}, "notes_on_the_results": {"notes": ["The remaining notes are on the crystal's structure and ground state.", "The crystal's relaxation began in space group Pmmn with 8 atoms in the primitive cell, and ended within 0.03 Å of the higher symmetry of space group Immm."]}, "run_times": {"this_property": ["Our DFT code, r²SCAN single point with Bader charges (16 atoms, 432 k-points, spin-polarised): 77 s on 16 vCPUs (AMD EPYC)."]}}